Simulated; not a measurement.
{"formula": "La3BO3N2", "space_group": "Pnma", "property": "point defect", "of": {"defect": "N vacancy", "site": ["N", "4c", 0.2384, 0.25, 0.3002]}, "method": {"name": "DD-RSH-CAM supercell at one k-point, with the atoms held where r²SCAN left them after a search in PBEsol, and corrected for its size", "program": "VASP 6.6.1, with our DFT code for the band gap and the permittivities, and pydefect 0.10.1 for the correction", "known_error": "Seven anion vacancies' levels were 0.2 eV from measured ones on average."}, "notes": ["The remaining notes are on the crystal's structure and ground state.", "The gap in r²SCAN is typically 20 to 30% too narrow, by our tests."], "caution": "Some of these results are doubtful; see the notes after them.", "structure": {"cell": {"a": 12.721, "b": 3.706, "c": 11.029}, "sites": [["La", "4c", 0.1146, 0.25, 0.1101], ["La", "4c", 0.1275, 0.25, 0.7253], ["La", "4c", 0.3844, 0.25, 0.9172], ["B", "4c", 0.2902, 0.25, 0.4181], ["O", "4c", 0.4032, 0.25, 0.4211], ["O", "4c", 0.4464, 0.25, 0.7102], ["O", "4c", 0.4668, 0.25, 0.1102], ["N", "4c", 0.2329, 0.25, 0.5319], ["N", "4c", 0.2384, 0.25, 0.3002]], "relaxed_in": "r²SCAN", "starting_structure": "a calculated one from the Materials Project"}, "values": {"host_band_gap_eV": 2.69, "stable_charges": [3, 2, 1, 0], "further_charges_may_be_stable": true, "transition_levels": [{"charges": "+3/+2", "above_valence_band_eV": 1.78, "below_conduction_band_eV": 0.91}, {"charges": "+2/+1", "above_valence_band_eV": 1.87, "below_conduction_band_eV": 0.82}, {"charges": "+1/0", "above_valence_band_eV": null, "below_conduction_band_eV": null}]}, "ground_state": {"method": "r²SCAN", "program": "our DFT code", "energy_above_hull_meV_per_atom": 7, "magnetic_order": "none"}, "notes_on_the_results": {"notes": ["Charges from +3 to +1 were calculated, in a supercell of 108 atoms whose images lie 11.0 Å apart. There, at one mean-value k-point, away from Γ, VASP relaxed six defect structures with PBEsol, and then, with r²SCAN, the best at each charge that the defect held. A relaxation stops, often at its first step in the second functional, once it is predicted to gain under 4 meV more in the first or 8 meV in the second, and that gain is counted. One that runs out of steps may have up to 50 meV left. The size correction (after Kumagai and Oba) uses a static permittivity of 23 to 28 by axis. Of two sites it is on the one that is lowest at a charge of +3, by 0.01 eV in PBEsol. Its other charges were started only there, and on another site its levels may differ.", "VASP then ran DD-RSH-CAM on three of the defect's structures and on the perfect cell, with the atoms held. Those are the states that were stable in r²SCAN or might become so, and the hybrid hasn't tested any other charge. The valence-band top is the perfect cell's highest level, moved by r²SCAN's step from its k-point to the true top, and the gap of 2.7 eV is DD-RSH-CAM's by our DFT code. DD-RSH-CAM's share of exact exchange falls from 100% at short range to 19% at long range, which is the inverse of the crystal's electronic permittivity, and is half way between at 0.3 Å.", "As the Fermi level rises through the gap, the defect's charge goes from +3 to +2, then +1, then 0. (+3/+2) lies 1.78 eV above the valence-band top and 0.91 eV below the conduction-band bottom. (+2/+1) lies 1.87 eV above the valence-band top and 0.82 eV below the conduction-band bottom. (+1/0) isn't settled: at a charge of 0, its electron might trap itself in so polar a crystal, and no distortion that would trap it was calculated. It isn't known whether the defect can turn negative.", "Counting from the valence-band top, the study from r²SCAN's energies, in HSE06's gap of 2.1 eV, has (+3/+2) at 1.30 eV; (+2/+1) at 1.43 eV; (+1/0) not settled. That puts (+3/+2) 0.85 eV and (+2/+1) 0.71 eV below HSE06's conduction-band bottom.", "At a charge of +3, its nearest B (at first 1.46 Å away) moves about 0.35 Å outwards. At a charge of +2, with one unpaired electron and 63% of the atoms' spin on one N, one B and one O, its nearest B (at first 1.46 Å away) moves about 0.15 Å outwards. At a charge of +1, its nearest B (at first 1.46 Å away) moves by under 0.05 Å on average.", "Much of the conduction-band bottom lies on La, whose 4f levels r²SCAN misplaces, so the defect's levels are less sure than usual.", "The study in r²SCAN has these doubts, which the hybrid hasn't tested. With the Fermi level at the valence-band top, O on N's site and a distant vacancy of O together cost 1.7 eV less, so there this vacancy may turn into such a pair.", "The charge +2 is stable by only 0.05 eV, which is within this method's error, so it may not be stable at all. In our tests on nine oxides of Zn, Cd or main-group metals, DD-RSH-CAM's gap was always wider than the measured one, by 0.7 eV on average. So this gap may be too wide, and levels may lie nearer one edge or both than is given."]}, "run_times": {"this_property": ["Our DFT code, r²SCAN DFPT permittivity and Born charges with their ground state (36 atoms, 60 k-points, further k-points of its own for the field's response): 4.1 min on 16 vCPUs (AMD EPYC).", "Our DFT code, RPA@r²SCAN dielectric matrix at one q-point with its ground state (36 atoms, 3 k-points, 2,169 empty bands, 100 eV screening cutoff): 3.7 min on 16 vCPUs (Intel Xeon).", "Our DFT code, DD-RSH-CAM single point (36 atoms, 32 k-points): 3.7 min on 32 vCPUs (Intel Xeon).", "Our DFT code, r²SCAN single point (36 atoms, 20 k-points): 28 s on 4 vCPUs (AMD EPYC).", "Our DFT code, HSE06 single point (36 atoms, 32 k-points): 4.6 min on 32 vCPUs (AMD EPYC).", "Our DFT code, r²SCAN single point with band energies (36 atoms, 48 k-points, bands at 4 k-points): 15 s on 16 vCPUs (AMD EPYC).", "Our DFT code, r²SCAN DFPT Γ-point phonons, permittivity and Born charges with their ground state (36 atoms, 60 k-points, further k-points of its own for the field's response): 5.7 min on 16 vCPUs (AMD EPYC).", "pydefect, finite-size charge corrections, 12 runs: 2 to 4 s each on 4 vCPUs (AMD EPYC), summing to 37 s.", "Its runs, timed or not, include those on the perfect crystal, and the semilocal search for the defect's structures."]}}